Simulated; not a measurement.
{"formula": "BaSb2Se4", "space_group": "P2_1/c", "property": "point defect", "of": {"defect": "Co on Sb's site", "site": ["Sb", "4e", 0.3956, 0.0347, 0.5936]}, "method": {"name": "HSE06 supercell at one k-point, with the atoms held where r²SCAN+rVV10 left them after a search in PBEsol, and corrected for its size", "program": "VASP 6.6.1, with our DFT code for the band gap and the permittivities, and pydefect 0.10.1 for the correction", "known_error": "Twelve levels of V to Ni in five semiconductors, none an oxide or halide, lay 0.2 eV too near the valence band on average and up to 0.75."}, "notes": ["Charges from +2 to −2 were calculated, in a supercell of 112 atoms whose images lie 12.5 Å apart. There, at one mean-value k-point, away from Γ, VASP relaxed 30 defect structures with PBEsol, and then, with r²SCAN+rVV10, the best at each charge that the defect held. A relaxation stops, often at its first step in the second functional, once it is predicted to gain under 4 meV more in the first or 8 meV in the second, and that gain is counted. One that runs out of steps may have up to 50 meV left. The size correction (after Kumagai and Oba) uses a static permittivity of 17 to 50 by axis. Of three sites it is on the one that is lowest at a charge of 0, by 0.27 and 0.78 eV in PBEsol. Its other charges were started only there, and on another site its levels may differ. Of the four sites that Sb has, only three were calculated.", "Where Co has a partly filled d or f shell, its levels are less sure, since its structures and spins come from semilocal functionals, and a hybrid too can misplace such a shell.", "An electron that might trap itself beside it wasn't sought. Only the nearest neighbours are listed, so longer bonds may be left out.", "The remaining notes are on the crystal's structure and ground state.", "The gap in r²SCAN+rVV10 is typically 20 to 30% too narrow, by our tests."], "caution": "Some of these results are doubtful; see the notes after them.", "structure": {"cell": {"a": 8.572, "b": 20.863, "c": 12.495, "beta": 132.21}, "sites": [["Ba", "4e", 0.1572, 0.1913, 0.1053], ["Ba", "4e", 0.3378, 0.7039, 0.8951], ["Sb", "4e", 0.0106, 0.5058, 0.3551], ["Sb", "4e", 0.1611, 0.6224, 0.1422], ["Sb", "4e", 0.3773, 0.1108, 0.882], ["Sb", "4e", 0.3956, 0.0347, 0.5936], ["Se", "4e", 0.0168, 0.0362, 0.6654], ["Se", "4e", 0.1906, 0.6454, 0.3595], ["Se", "4e", 0.2017, 0.2172, 0.8564], ["Se", "4e", 0.2321, 0.1553, 0.5717], ["Se", "4e", 0.2343, 0.5879, 0.6787], ["Se", "4e", 0.3174, 0.7301, 0.1461], ["Se", "4e", 0.3643, 0.0584, 0.0695], ["Se", "4e", 0.3978, 0.0758, 0.3967]], "relaxed_in": "r²SCAN+rVV10", "starting_structure": "a measured one from the Crystallography Open Database"}, "values": {"host_band_gap_eV": 1.64, "stable_charges": [0, -1], "transition_levels": [{"charges": "0/-1", "above_valence_band_eV": 0.01, "below_conduction_band_eV": 1.64}]}, "ground_state": {"method": "r²SCAN+rVV10", "program": "our DFT code", "energy_above_hull_meV_per_atom": 0, "magnetic_order": "none"}, "notes_on_the_results": {"notes": ["VASP then ran HSE06 on five of the defect's structures and on the perfect cell, with the atoms held. Those are the states that were stable in r²SCAN or might become so, with any other spin that lay lowest in PBEsol but that neither of the two could hold, and the hybrid hasn't tested any other charge. The valence-band top is the perfect cell's highest level, moved by r²SCAN's step from its k-point to the true top, and the gap of 1.6 eV is HSE06's by our DFT code. These values leave out spin–orbit coupling, which narrows the ground state's gap by 0.07 eV.", "As the Fermi level rises through the gap, the defect's charge goes from 0 to −1. (0/−1) lies 0.01 eV above the valence-band top and 1.64 eV below the conduction-band bottom. No positive state was found to be stable in the gap (though the crossing (+1/0) lies only 0.07 eV inside the valence band).", "Counting from the valence-band top, the study from r²SCAN+rVV10's energies, in the same gap, has (+1/0) at 0.11 eV; (0/−1) at 0.33 eV; (−1/−2) at 1.46 eV.", "At a charge of 0, with two unpaired electrons and 85% of the atoms' spin on one Co, it has 5 Se at 2.39 to 2.52 Å, where Sb had 5 Se at 2.62 to 3.13 Å, and lies 0.5 Å off the site. At a charge of −1, with three unpaired electrons and 92% of the atoms' spin on one Co, it has 4 Se at 2.41 to 2.53 Å, where Sb had 5 Se at 2.62 to 3.13 Å (of which 1 Se is now 3.52 Å away), and lies 0.7 Å off the site.", "At a charge of +1, HSE06 leaves a force of 1.0 eV/Å, net of any in the perfect cell, on an atom of a localised state that misses being stable by 0.07 eV, so that state might gain up to some tenths of an eV by relaxing.", "In r²SCAN another spin lay about as low at a charge of +1. The hybrid may not have been run with that spin, so such a charge may be more stable than it seems here."]}, "run_times": {"this_property": ["Our DFT code, r²SCAN single point, 2 runs (56 atoms): 21 s (8 k-points) and 43 s (24 k-points) on 16 vCPUs (AMD EPYC).", "Our DFT code, r²SCAN single point with band energies, 6 runs (56 atoms, 8 k-points): from 32 s (bands at 11 k-points) to 1.9 min (bands at 53 k-points) on 16 vCPUs (AMD EPYC), summing to 7.0 min.", "Our DFT code, r²SCAN single point with band energies (56 atoms, 16 k-points, bands at 4 k-points): 3.2 min on 4 vCPUs (Intel Xeon).", "Our DFT code, HSE06 single point with band energies (56 atoms, 4 k-points, bands at 3 k-points): 95 min on 32 vCPUs (Intel Xeon).", "Our DFT code, r²SCAN DFPT Γ-point phonons, permittivity and Born charges with their ground state (56 atoms, 12 k-points, further k-points of its own for the field's response): 17 min on 16 vCPUs (AMD EPYC).", "Our DFT code, r²SCAN DFPT Γ-point phonons with their ground state (56 atoms, 36 k-points): 32 s on one H100 GPU.", "pydefect, finite-size charge corrections, 34 runs: 2 to 4 s each on 4 vCPUs, summing to 94 s.", "Its runs, timed or not, include those on the perfect crystal, and the semilocal search for the defect's structures."]}}